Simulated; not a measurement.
{"formula": "Si3As4", "space_group": "P-43m", "property": "Raman spectrum", "method": {"name": "harmonic modes at Γ, from force constants, Born charges and Raman tensors by perturbation theory in r²SCAN, with Placzek's formula for a powder's areas at 532 nm and 300 K, off resonance", "program": "The DFT code, with our own scripts for the modes, their symmetries and their areas", "known_error": "In our tests on 40 insulators, half of 110 measured Raman lines were met within 1.4%, and nine in ten within 7%; the line of largest area was the one that is measured strongest in 8 of 10 crystals (whose spectra we took from memory), and no efficiency was set against a measured one."}, "notes": ["Strongest means of largest area. Widths aren't calculated, and a narrow line may stand taller.", "Only a few kinds of bond are examined in naming a mode's motion, so it may also stretch others.", "Polar modes are given at their transverse frequencies, with only the Raman area that is scattered within about 15 cm⁻¹ of those. Their longitudinal and oblique waves scatter at other frequencies, and are left out of the lines, the total and the shares.", "Stability away from Γ wasn't calculated."], "caution": "Some of these results are doubtful; see the notes after them.", "values": {"lines_allowed_by_symmetry": 5, "strongest_line_cm-1": 200, "strongest_line_percent_of_area": 43, "strongest_line_efficiency_1e-9_per_cm_per_sr": 24000, "total_efficiency_1e-9_per_cm_per_sr": 56000, "lines": [{"frequency_cm-1": 132, "symmetry": "T2", "area_percent_of_strongest": 78, "kinetic_energy_and_motion": "As 90%"}, {"frequency_cm-1": 200, "symmetry": "A1", "area_percent_of_strongest": 100, "kinetic_energy_and_motion": "As 100%"}, {"frequency_cm-1": 223, "symmetry": "E", "area_percent_of_strongest": 9, "kinetic_energy_and_motion": "As 100%"}, {"frequency_cm-1": 329, "symmetry": "T2", "area_percent_of_strongest": 45, "kinetic_energy_and_motion": "Si 81%, As 19%; stretches Si–As"}, {"frequency_cm-1": 432, "symmetry": "T2", "area_percent_of_strongest": "<1", "kinetic_energy_and_motion": "Si 87%; stretches Si–As"}], "optical_modes_by_where_symmetry_allows_them": {"Raman": "A1 + E", "Raman and infrared": "3T2", "neither Raman nor infrared": "2T1"}, "mean_electronic_permittivity": 13.4}, "structure": {"cell": {"a": 5.328}, "sites": [["Si", "3c", 0, 0.5, 0.5], ["As", "4e", 0.224, 0.224, 0.224]], "relaxed_in": "r²SCAN", "starting_structure": "a calculated one from the Materials Project"}, "ground_state": {"method": "r²SCAN", "program": "dft", "energy_above_hull_meV_per_atom": 68, "magnetic_order": "none"}, "notes_on_the_results": {"notes": ["The line at 132 cm⁻¹ is 78% as strong as the strongest, so the calculation's error could make them change places.", "In the vibration at 200 cm⁻¹, with the largest move of an atom taken as 0.1 Å, the first-order changes of length include +0.04 Å for Si–As (2.40 Å long).", "With a least direct gap of only 0.78 eV in r²SCAN, the Raman strengths are rough, and in our test a gap of 1.2 eV gave ZnO the wrong strongest line. They grow fast as a gap narrows, so any error in the gap shows in them, and a laser of 2.33 eV that is near the real gap, or above it, gives other strengths, by resonance.", "The remaining notes are on the crystal's structure and ground state.", "At its size, the gap in r²SCAN is typically 20 to 40% too narrow, by our tests, and can be under half the real one."]}, "run_times": {"this_property": ["r²SCAN DFPT Γ-point phonons, permittivity and Born charges with their ground state (7 atoms, 256 k-points, 2,048-point k-mesh for the density and further k-points of its own for the field's response): 41 s on 16 vCPUs (Intel Xeon).", "r²SCAN DFPT Raman tensors and χ⁽²⁾ with their ground state (7 atoms, 5×5×5 k-mesh, 13×13×13 k-mesh for the density and further k-points of its own for the field's response): 2.6 min on 16 vCPUs (Intel Xeon).", "Together these used 52 vCPU-minutes."]}}